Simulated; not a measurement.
{"formula": "Mn4As3P", "space_group": "Pmm2", "property": "band gap", "method": {"name": "HSE06, without phonons or spin–orbit coupling", "program": "dft", "known_error": "In our tests HSE06 closed several narrow gaps, of up to 0.3 eV, and an optical one of 0.75 eV. A zero can also be false where the real crystal has a lower symmetry."}, "notes": ["The run keeps the crystal's symmetry, so it could miss a gap that needs orbitals or charges to order.", "The remaining notes are on the crystal's structure and ground state.", "r²SCAN can give a metal moments that are too large, or that the real one lacks, and can choose the wrong order.", "r²SCAN's large moments on Mn made several metals' volumes over 5% too large in our tests."], "structure": {"cell": {"a": 3.691, "b": 5.653, "c": 6.412}, "sites": [["Mn", "2g", 0, 0.2553, 0], ["Mn", "2h", 0.5, 0.2536, 0.4842], ["As", "1a", 0, 0, 0.3262], ["As", "1b", 0, 0.5, 0.6597], ["As", "1c", 0.5, 0, 0.8246], ["P", "1d", 0.5, 0.5, 0.1592]], "relaxed_in": "r²SCAN", "starting_structure": "a calculated one from the Open Quantum Materials Database"}, "values": {"band_gap_eV": 0.0}, "ground_state": {"method": "r²SCAN", "program": "dft", "energy_above_hull_meV_per_atom": 17, "band_gap_eV": 0.0, "magnetic_order": "ferromagnetic"}, "notes_on_the_results": {"notes": ["Neither spin has a gap at the Fermi level in HSE06.", "The remaining notes are on the crystal's structure and ground state.", "The crystal's relaxation began in space group Pm with 8 atoms in the primitive cell, and ended within 0.03 Å of the higher symmetry of space group Pmm2."]}, "run_times": {"this_property": ["HSE06 single point with band energies (8 atoms, 128 k-points, bands at 8 k-points, spin-polarised): 78 s on 16 vCPUs (AMD EPYC).", "HSE06 single point (8 atoms, 128 k-points, spin-polarised): 54 s on 16 vCPUs (AMD EPYC).", "Together these used 35 vCPU-minutes."]}}